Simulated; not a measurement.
{"formula": "In3Ga3Sn", "space_group": "P6_3/m", "property": "Mössbauer parameters", "of": {"nucleus": "119Sn"}, "method": {"name": "r²SCAN", "program": "dft", "known_error": "In our tests its isomer shifts missed 27 measured ones by 0.12 mm/s on average, and its splittings were typically a quarter off, and too large for tin(II)."}, "notes": ["The parameters are for atoms at rest. Velocities are for the γ ray of 23.87 keV. The splitting has the sign of eQVzz, for the excited level's tabulated quadrupole moment Q of −132 mb (Stone, IAEA, INDC(NDS)-0833, 2021).", "The isomer shift is against CaSnO₃ or SnO₂, from the density at the nucleus by a straight line that is fitted to the measured shifts of 27 sites. How well it ranks similar crystals hasn't been tested.", "Spin–orbit coupling is left out, which can move the gradients at and beside In and Sn. In our tests it moved some heavy elements' by next to nothing, and Bi's in Bi₂Se₃ by over half.", "The remaining notes are on the crystal's structure and ground state.", "r²SCAN puts grey tin, the reference for Sn, about 0.1 eV per atom too far below white tin, the metal (against the real difference in Mehl et al., arXiv:2010.07168). So a metal's formation energy can be about 0.1 eV too high for each Sn atom, as our fit to measured intermetallics also finds, with a wide scatter. That changes its energy above the hull only where elemental Sn is a competing phase."], "caution": "The crystal's structure or ground state is in some doubt; see the notes after the results.", "values": {"sites": {"Sn": {"isomer_shift_mm_per_s": 2.81, "quadrupole_splitting_mm_per_s": null}}}, "structure": {"cell": {"a": 8.468, "c": 5.243}, "sites": [["In", "6h", 0.4496, 0.0904, 0.25], ["Ga", "6h", 0.0435, 0.8329, 0.25], ["Sn", "2c", "1/3", "2/3", 0.25]], "relaxed_in": "r²SCAN", "starting_structure": "a calculated one from the Alexandria database"}, "ground_state": {"method": "r²SCAN", "program": "dft", "energy_above_hull_meV_per_atom": 136, "magnetic_order": "none"}, "notes_on_the_results": {"notes": ["At Sn the calculation gives a quadrupole splitting of +0.02 mm/s, from Vzz = −0.26 along c and η = 0 (a coarser mesh of k-points changes it by 0.03 mm/s), with Vzz in 10²¹ V/m². The mesh changes the quadrupole splitting by more than its size, so it isn't given as a value.", "By Löwdin's projections, Sn's valence shell holds 1.54 s and 2.28 p electrons, of which the p orbital along the axis of Vzz holds 0.76 electrons, and the two across it 0.76 each on average. These counts move charge from anions to cations, so they compare only between sites with like neighbours, and to about 0.03 electron. In our tests an imbalance of under 0.2 electron followed the gradient poorly. In a few test crystals an s electron was worth about +3.6 mm/s of shift, and a p electron −0.4.", "The remaining notes are on the crystal's structure and ground state.", "Started from a learned potential's guess instead, DFT relaxes the crystal into another form, with space group P6_3/m and 23.78 Å³ per atom, which is 20 meV per atom lower, and which the energy above the hull doesn't count."]}, "run_times": {"this_property": ["r²SCAN single point with electric field gradients, 2 runs (14 atoms): 13 s (360 k-points) and 17 s (768 k-points) on 16 vCPUs (Intel Xeon).", "r²SCAN single point (14 atoms, 360 k-points): 8 s on 16 vCPUs (AMD EPYC).", "Together these used 10 vCPU-minutes."]}}